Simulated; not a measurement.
{"formula": "LiTaS2", "space_group": "P6_3/mmc", "property": "electric field gradients and quadrupole couplings", "method": {"name": "r²SCAN", "program": "dft", "known_error": "In our tests on 74 crystals, 83 quadrupole couplings of various elements lay typically 10% from the measured ones, and within 25% four times in five, though small ones can be far off."}, "notes": ["The gradients are for atoms at rest. Vzz is the tensor's principal value of largest size. A coupling is the size of eQVzz/h, for the isotope's tabulated quadrupole moment Q (Stone, IAEA, INDC(NDS)-0833, 2021).", "Spin–orbit coupling is left out, which can move the gradients at and beside Ta. In our tests it moved some heavy elements' by next to nothing, and Bi's in Bi₂Se₃ by over half."], "structure": {"cell": {"a": 3.348, "c": 12.914}, "sites": [["Li", "2a", 0, 0, 0], ["Ta", "2b", 0, 0, 0.25], ["S", "4f", "1/3", "2/3", 0.1283]], "relaxed_in": "r²SCAN", "starting_structure": "a calculated one from the Materials Project"}, "values": {"sites": {"Li": {"Vzz_1e21_V_per_m2": -0.054, "asymmetry": 0.0, "Vzz_axis": "along c", "isotope": "7Li", "quadrupole_coupling_size_MHz": 0.053, "highest_NQR_line_MHz": 0.026}, "Ta": {"Vzz_1e21_V_per_m2": -6.55, "asymmetry": 0.0, "isotope": "181Ta", "quadrupole_coupling_size_MHz": 502, "highest_NQR_line_MHz": 108}, "S": {"Vzz_1e21_V_per_m2": -1.54, "asymmetry": 0.0, "isotope": "33S", "quadrupole_coupling_size_MHz": 2.59, "highest_NQR_line_MHz": 1.3}}}, "ground_state": {"method": "r²SCAN", "program": "dft", "energy_above_hull_meV_per_atom": 0, "magnetic_order": "none"}, "notes_on_the_results": {"notes": ["The remaining notes are on the crystal's structure and ground state.", "At its size, the gap in r²SCAN is typically 20 to 40% too narrow, by our tests, and can be under half the real one."]}, "run_times": {"this_property": ["r²SCAN single point with electric field gradients (8 atoms, 363 k-points): 6 s on 4 vCPUs (Intel Xeon)."]}}